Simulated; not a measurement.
{"formula": "Ca5MnSe6", "space_group": "C2/m", "property": "band gap", "method": {"name": "HSE06, without phonons or spin–orbit coupling", "program": "dft", "known_error": "In our tests on eight chalcogenides of divalent manganese, HSE06 missed the measured gap by 0.3 eV on average, and was about 1 eV too narrow in the one oxide."}, "notes": ["Whether the gap is direct is judged in the zone of the magnetic cell, which is twice as large as the crystal's primitive cell and folds its bands.", "Excitations within a partly filled d shell can absorb light far below this gap.", "The remaining notes are on the crystal's structure and ground state.", "r²SCAN+rVV10 can choose the wrong magnetic order, or give one to a crystal that really has none."], "values": {"band_gap_eV": 2.97, "gap_type": "indirect", "least_direct_gap_eV": 3.2}, "structure": {"cell": {"a": 7.141, "b": 12.372, "c": 7.139, "beta": 109.48}, "sites": [["Ca", "2a", 0, 0, 0], ["Ca", "4g", 0, 0.3321, 0], ["Ca", "4h", 0, 0.1663, 0.5], ["Mn", "2d", 0, 0.5, 0.5], ["Se", "4i", 0.2598, 0, 0.742], ["Se", "8j", 0.2421, 0.3389, 0.7432]], "relaxed_in": "r²SCAN+rVV10", "starting_structure": "a calculated one from the Alexandria database"}, "ground_state": {"method": "r²SCAN+rVV10", "program": "dft", "energy_above_hull_meV_per_atom": 33, "band_gap_eV": 2.27, "magnetic_order": "antiferromagnetic"}, "notes_on_the_results": {"notes": ["The remaining notes are on the crystal's structure and ground state.", "The spins lie 7.1 Å or more apart and hardly couple, so they would be paramagnetic at all but the lowest temperatures."]}, "run_times": {"this_property": ["HSE06 single point with band energies (24 atoms, 12 k-points, bands at 4 k-points, spin-polarised): 55 s on 32 vCPUs (AMD EPYC)."]}}